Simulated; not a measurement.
{"step": "BCl2* → BCl* + Cl*", "face": "Ni(111)", "about": "Part of a network of reactions for the thermal atomic layer deposition of Ni on itself. The slab was cut from the crystal at rev-vdW-DF2's lattice (a = 3.497 Å), and is 6.1 Å thick, with its lowest 50% of atoms held. It's a magnet in rev-vdW-DF2, with up to 0.7 μB on an atom, and the learned potentials that proposed its structures take no spin. In rev-vdW-DF2's tests of this slab with Cl, CO and an adatom, a finer k-mesh than the energies' moved an energy of adsorption by up to 0.01 eV (0.8%), a wider cell (where the site was the same) by 0.007 eV (0.4%), and more held layers by 0.01 eV (0.6%), where the percentages are of those energies' mean size. r²SCAN+rVV10 makes the clean slab a stronger magnet than rev-vdW-DF2 does (0.81 μB an atom against 0.65), and can stand apart on it: counted from CH₄ and H₂, it puts a C atom 0.48 eV higher, against at most 0.13 on the pure metals without spin.", "method": "Plane-wave PAW DFT in our DFT code. rev-vdW-DF2 made the structures and vibrations, from starts that learned potentials proposed, and r²SCAN+rVV10, optB88-vdW and RPBE are single points on those structures. optB88-vdW is close kin to rev-vdW-DF2, so their agreement shows little, and RPBE has no dispersion, so it binds large fragments too weakly. A star marks what is adsorbed. Each fragment is alone in its cell on a clean face, where a film that grows is crowded and rough. Energies are electronic, with no zero-point energy unless they say so. The slab is Ni64, with its lowest 32 atoms held, in a cell of 0.85 nm² by 22.5 Å, with a dipole correction. Its k-mesh is 2×2 shifted for structures and 3×3 shifted for energies, which are extrapolated from a Gaussian smearing of 0.2 eV. Each energy had a search for lower electronic states. rev-vdW-DF2's also tested for a magnet, and the other methods have spin only where it found one. Wavenumbers are with the slab held still, so by the reduced mass the stretch of a bond to one of its atoms is too low, by up to about half where that atom is much the lighter. Reactants and products are each at their lowest found, and apart, from runs that aren't among those timed here. Atoms count as bonded within 1.22 times the sum of their covalent radii plus 0.1 Å, and hollows of different stacking aren't told apart.", "search": "The learned potential PET-MAD began 18 scans and 40 guesses with the bonds half made, and refined the lowest, which it also tried at 24 other places. Another learned potential climbed from 32 copies of the lowest tops. DFT tried 4 of the lowest paths, and a lower one may exist. Moves between sites and conformers are taken to be faster than the step. One calculator jumped between all these structures, which is the likely cause of any warning on its trajectory's energy.", "known_errors": ["Against 15 barriers of small molecules on Ru, Rh, Ir and NiAl, derived from measurements (three are those of functionals that match molecular beams, one of them RPBE), the mean absolute error was 0.41 eV (46% of the mean size) in rev-vdW-DF2, 0.50 (55%) in r²SCAN+rVV10, 0.35 (39%) in optB88-vdW and 0.16 (18%) in RPBE. On average rev-vdW-DF2 put the 7 from the gas 0.56 eV (77%) too low, the 5 splittings on the surface 0.29 eV (31%) too low and the 3 recombinations 0.28 eV (22%) too high. In rev-vdW-DF2, 29 differences between them of over 0.2 eV (0.87 on average) were 58% off, and 86% had the right sign. So rev-vdW-DF2 missed our pass mark (0.2 eV and 25%, with differences under 50% off and 85% right in sign). RPBE met it. Trends between faces are barely tested. No measured case had a halogen, a precursor or a large ligand, or was on Mo or a silicide.", "A random 162 steps were searched again on PET-MAD alone, about three times as hard and from another seed. In rev-vdW-DF2 its top was over 0.1 eV lower (about 14% of a typical barrier) in 24, and that much higher in 11. Only 10 of the lower ones were converged saddles that lead to the products, and those were at most 0.5 eV lower.", "As a test of the program alone, VASP made r²SCAN+rVV10 single points on the same structures for 1099 steps of smaller fragments without spin. Its barriers differed from our DFT code's by a mean 0.004 eV (0.6% of their mean size), and by at most 0.03."], "outcome": "The top is a saddle that was converged on DFT's forces, with a negative curvature along its mode. DFT relaxations from its two sides gave the structures before and after it. Those could stop at 0.05 eV/Å, so either may be a shelf and no true minimum.", "top_above_the_reactants_eV": {"rev-vdW-DF2": 0.09, "r²SCAN+rVV10": 0.15, "optB88-vdW": 0.11, "RPBE": 0.1, "range": "0.06 eV, 53% of their mean size (0.06 eV without RPBE)"}, "reaction_energy_eV": {"rev-vdW-DF2": -0.95, "r²SCAN+rVV10": -1.01, "optB88-vdW": -0.93, "RPBE": -0.94, "range": "0.08 eV, 8% of their mean size (0.08 eV without RPBE)", "signs": "agree"}, "rates": {"about": "By transition-state theory, at kT/h over the highest in free energy of the top and the two sides, with no tunnelling, diffusion or count of equivalent paths. Where two fragments meet, a constant is per site, and is to be multiplied by both coverages. The adsorbate's atoms vibrate harmonically on a rigid slab, with imaginary modes and those under 50 cm⁻¹ raised to that, which understates the entropy of what is loosely bound.", "°C": [200, 300, 400], "forward": {"rev-vdW-DF2_zero_point_change_to_the_top_eV": -0.01, "rev-vdW-DF2_prefactor_over_the_top_at_300_°C_per_s": "1.5e+12", "log10_rate_constant_per_s": {"rev-vdW-DF2": [11.4, 11.5, 11.7], "r²SCAN+rVV10": [10.7, 11.0, 11.1], "optB88-vdW": [11.1, 11.3, 11.5], "RPBE": [11.2, 11.4, 11.5], "range": [0.7, 0.5, 0.6], "range_without_RPBE": [0.7, 0.5, 0.6]}}, "backward": {"rev-vdW-DF2_zero_point_change_to_the_top_eV": -0.02, "rev-vdW-DF2_prefactor_over_the_top_at_300_°C_per_s": "7.3e+12", "log10_rate_constant_per_s": {"rev-vdW-DF2": [2.0, 3.9, 5.3], "r²SCAN+rVV10": [0.7, 2.8, 4.3], "optB88-vdW": [2.0, 3.9, 5.3], "RPBE": [2.0, 3.9, 5.3], "range": [1.3, 1.1, 1.0], "range_without_RPBE": [1.3, 1.1, 1.0]}}}, "in_rev-vdW-DF2": {"apart": {"BCl2*": "Cl to 1 Ni (×2); B to 2 Ni", "BCl*": "B to 3 Ni", "Cl*": "Cl to 3 Ni"}, "along_the_path": {"before": {"eV_against_the_top_on_the_structures_mesh": -0.06, "parting_B2–Cl3_Å": 1.85, "bonded": "Cl to 1 Ni (×2); B to 2 Ni"}, "top": {"eV_against_the_top_on_the_structures_mesh": 0.0, "parting_B2–Cl3_Å": 2.02, "bonded": "B to 3 Ni; Cl to 2 Ni"}, "after": {"eV_against_the_top_on_the_structures_mesh": -0.74, "parting_B2–Cl3_Å": 3.15, "bonded": "B to 3 Ni; Cl to 3 Ni"}}, "at_the_top": {"bonds_to_the_slab_Å": {"B2–Ni(s)": [1.98, 2.05, 2.13], "Cl3–Ni(s)": [2.31, 2.58]}, "own_bonds_Å": {"Cl1–B2": 1.78, "B2–Cl3": 2.02}, "bader_charge_e": -0.28, "bader_charges_e": {"Cl1": -0.65, "B2": 0.84, "Cl3": -0.47}, "work_function_eV": {"clean": 5.33, "with_it": 5.29}, "d_band_centre_of_the_bonded_atoms_when_clean_eV": -1.46, "moment_of_the_cell_μB": {"clean": 41.45, "with_it": 40.41}, "largest_move_of_a_slab_atom_Å": 0.08, "wavenumbers_cm-1": "57i 61 64 93 164 241 295 356 795", "structure_Å": "Cl1 0.00 0.00 2.92; B2 -0.84 0.68 1.50; Cl3 -2.16 2.06 2.15; Ni(s) -1.91 -0.07 0.03; Ni(s) 0.55 -0.02 0.05; Ni(s) -0.64 2.12 0.07; Ni(s) -3.17 2.12 0.08"}}, "run_times": ["a search for a fragment's poses with the learned potential PET-MAD (67 atoms): 245 s on 16 vCPUs (AMD EPYC).", "a search for a step's saddles with the learned potential PET-MAD (67 atoms): 745 s on 16 vCPUs (Intel Xeon).", "rev-vdW-DF2 search for a saddle and its ends in our DFT code, with the learned potential PET-MAD choosing the steps, 2 runs (67 atoms): 930 to 1,436 s each on 16 vCPUs (Intel Xeon).", "rev-vdW-DF2 relaxation of a slab in our DFT code (64 atoms): 78 s on 16 vCPUs (AMD EPYC).", "rev-vdW-DF2 single point on a slab in our DFT code, with a search for lower electronic states, 3 runs (64 to 67 atoms): 145 to 176 s each on 16 vCPUs (AMD EPYC, Intel Xeon).", "r²SCAN+rVV10 single point on a slab in our DFT code, with a search for lower electronic states, 2 runs (64 to 67 atoms): 550 to 984 s each on 16 vCPUs (Intel Xeon).", "optB88-vdW single point on a slab in our DFT code, with a search for lower electronic states, 2 runs (64 to 67 atoms): 158 to 243 s each on 16 vCPUs (AMD EPYC, Intel Xeon).", "RPBE single point on a slab in our DFT code, with a search for lower electronic states, 2 runs (64 to 67 atoms): 246 to 316 s each on 16 vCPUs (Intel Xeon).", "searches for saddles and their ends with a learned potential, and not DFT (67 atoms): 15 s on one shared H100.", "rev-vdW-DF2 force constants of an adsorbate by finite differences in our DFT code (67 atoms): 715 s on 16 vCPUs (Intel Xeon)."]}